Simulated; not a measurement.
{"fragment": "H", "formula": "H", "covered_by": "Si*, 16 in the cell, or 15.3 a nm²", "face": "δ-Ni₂Si(100)", "about": "Part of a network of reactions for the thermal atomic layer deposition of Ni2Si on itself. The slab was cut from the crystal at rev-vdW-DF2's lattice (a = 5.016, b = 3.715, c = 7.040 Å), and is 6.9 Å thick, with its lowest 44% of atoms held and Ni outermost. In rev-vdW-DF2 it had the lowest surface energy, by only 1 to 3%, of 57 endings of 9 low-index faces that aren't polar, each in its smallest cell, at chemical potentials midway between those of the film's equilibria with its two neighbouring solids. In rev-vdW-DF2's tests of this slab with Cl, CO and an adatom, a finer k-mesh than the energies' moved an energy of adsorption by up to 0.007 eV (0.5%), a wider cell (where the site was the same) by 0.009 eV (0.7%), and more held layers by 0.07 eV (5.0%), where the percentages are of those energies' mean size. The film is taken to be this form of the crystal, though it may grow in another, or be amorphous.", "method": "Plane-wave PAW DFT in our DFT code. rev-vdW-DF2 made the structures and vibrations, from starts that learned potentials proposed, and r²SCAN+rVV10, optB88-vdW and RPBE are single points on those structures. optB88-vdW is close kin to rev-vdW-DF2, so their agreement shows little. RPBE has no dispersion, so it binds large fragments too weakly, to the slab and to each other. A star marks what is adsorbed. Energies are electronic, with no zero-point energy unless they say so. PET-MAD ran with D3 dispersion. The slab is Ni48Si24, with its lowest 32 atoms held, in a cell of 1.05 nm² by 22.5 Å, with a dipole correction. Its k-mesh is 2×2 shifted for structures and 3×3 for energies, which are extrapolated from a Gaussian smearing of 0.2 eV. Each energy had a search for lower electronic states. rev-vdW-DF2's also tested for a magnet, and the other methods have spin only where it found one. In a bond or a structure the slab's atoms are marked (s) and the layer's (l), and z is from the slab's highest atom under the layer alone. Atoms count as bonded within 1.22 times the sum of their covalent radii plus 0.1 Å, and hollows of different stacking aren't told apart. Wavenumbers are with the slab held still, so by the reduced mass the stretch of a bond to one of its atoms is too low, by up to about half where that atom is much the lighter. The layer is held still too, so the stretch of a heavy atom's bond to one of its light atoms can be several times too low. The layer serves as the surface. Its atoms stay near their places in the lowest arrangement found in which all touch the slab, and none of the slab's moves by over about 1.8 Å. Each energy is taken against that layer alone. Whatever the equation names is added to the whole layer. Whether such a layer would form, or last at a process's temperature, isn't tested here.", "the_layer_alone_in_rev-vdW-DF2": {"copies_by_their_bonds": {"Si to 3 Ni and 2 Si": 5, "Si to 1 Ni": 4, "Si to 2 Ni": 3, "Si to 2 Ni and 1 Si": 2, "Si to 3 Ni and 3 Si": 1, "Si to 3 Ni": 1}, "contacts_of_bonding_length_between_copies": {"Si–Si": 23}}, "known_errors": ["Against 9 binding energies of H, O and small molecules on Ru, Rh and Ir, derived from measurements, the mean absolute error was 0.33 eV (29% of the mean size) in rev-vdW-DF2, 0.49 (43%) in r²SCAN+rVV10, 0.33 (29%) in optB88-vdW and 0.29 (25%) in RPBE. In rev-vdW-DF2, all of them were too strong. RPBE's error is mostly that of NH₃ and two alkanes, which it binds too weakly or not at all. In rev-vdW-DF2, 7 differences between them of over 0.2 eV (0.61 on average) were 25% off, and 100% had the right sign. So rev-vdW-DF2 missed our pass mark (0.2 eV and 25%, with differences under 50% off and 85% right in sign). Trends between faces are barely tested. No measured case had a halogen, a precursor or a large ligand, or was on Mo or a compound.", "That check is of clean faces. Among spectators only two values were checked, water's binding among O on Ru and CO's barrier to burning among O on Rh (with 0.44 of a layer, against the measured 0.5), and the mean absolute error was 0.18 eV (20% of the mean size) in rev-vdW-DF2, 0.33 (37%) in r²SCAN+rVV10, 0.18 (21%) in optB88-vdW and 0.27 (30%) in RPBE. These are too few for a pass.", "A lower arrangement may exist. A fragment that is no step's reactant has seldom had such a start.", "Of 161 random states and tops on covered faces, a search twice as long from another seed found one lower by over 0.1 eV for 29 (18%), by 1.12 eV at most, and only a higher one for 25. It found one for 1 of the 2 that had none.", "In 14 random cases with no spin in the narrower cells, VASP's r²SCAN+rVV10 gave the saddles' heights over their two ends within 0.008 eV of this program's on average (1.0% of their mean size), and 0.04 eV at worst."], "search": "The learned potential PET-MAD relaxed 32 starts. Another learned potential relaxed the lowest again, with more starts. DFT relaxed 2 of the proposed structures.", "reaction": "0.5 H2(g) → H*", "its_energy_eV": {"covered": {"rev-vdW-DF2": -0.37, "r²SCAN+rVV10": -0.4, "optB88-vdW": -0.39, "RPBE": -0.31, "range": "0.09 eV, 24% of their mean size (0.03 eV without RPBE)", "signs": "agree"}, "clean": {"rev-vdW-DF2": -0.27, "r²SCAN+rVV10": -0.34, "optB88-vdW": -0.22, "RPBE": -0.18}}, "rise_from_the_clean_face_eV": {"rev-vdW-DF2": -0.1, "r²SCAN+rVV10": -0.06, "optB88-vdW": -0.18, "RPBE": -0.13, "range": "0.12 eV, 102% of their mean size (0.12 eV without RPBE)", "signs": "agree"}, "in_rev-vdW-DF2": {"bonded": "H to 1 Si", "bonded_on_the_clean_face": "H to 2 Ni", "bonds_to_the_slab_Å": {"H1–Si(l)": [1.51]}, "bader_charge_e": -0.62, "work_function_eV": {"the_layer_alone": 4.84, "with_it": 4.91}, "wavenumbers_cm-1": "532 645 2004", "structure_Å": "H1 0.00 0.00 2.91; Si(l) -0.98 -0.38 1.83"}, "run_times": ["a search for a fragment's layers with the learned potential PET-MAD (97 atoms): 3,870 s on 16 vCPUs (AMD EPYC).", "anneals by molecular dynamics, and relaxations with a learned potential, and not DFT (88 atoms): 92 s on one shared H100.", "relaxations with a learned potential, and not DFT, 2 runs (88 to 89 atoms): 1 to 5 s each on one shared H100.", "rev-vdW-DF2 relaxation of a slab in our DFT code, 7 runs (88 to 89 atoms): 44 to 95 s each on 16 vCPUs (AMD EPYC, Intel Xeon).", "rev-vdW-DF2 single point on a slab in our DFT code, with a search for lower electronic states, 3 runs (88 to 89 atoms): 33 to 304 s each on 16 vCPUs (AMD EPYC, Intel Xeon).", "a search for a fragment's poses with the learned potential PET-MAD (89 atoms): 82 s on 16 vCPUs (AMD EPYC).", "r²SCAN+rVV10 single point on a slab in our DFT code, with a search for lower electronic states, 2 runs (88 to 89 atoms): 179 to 183 s each on 16 vCPUs (AMD EPYC).", "optB88-vdW single point on a slab in our DFT code, with a search for lower electronic states, 2 runs (88 to 89 atoms): 39 to 71 s each on 16 vCPUs (AMD EPYC).", "RPBE single point on a slab in our DFT code, with a search for lower electronic states, 2 runs (88 to 89 atoms): 34 to 66 s each on 16 vCPUs (AMD EPYC, Intel Xeon).", "rev-vdW-DF2 force constants of an adsorbate by finite differences in our DFT code (89 atoms): 99 s on 16 vCPUs (AMD EPYC)."]}